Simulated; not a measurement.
{"formula": "Ca2Al2O5", "space_group": "Ima2", "property": "piezoelectric response", "method": {"name": "r²SCAN, from the Berry phases and stresses of strained cells, the Born charges and the vibrations at Γ, at 0 K", "program": "dft", "known_error": "In our tests of r²SCAN on three crystals like wurtzite, d₃₃ was 2 to 20% from the measured one, and a soft crystal's coefficients, or those whose electrons' and atoms' parts largely cancel, can be much further off."}, "notes": ["The coefficients are the independent ones of one domain, in Voigt's notation, with x along a and y in the plane of a and b. e is for a held strain, and d for a free crystal.", "The remaining notes are on the crystal's structure and ground state.", "The measured crystal that matches it was made under high pressure, and may be only metastable at normal pressure.", "The gap in r²SCAN is typically 20 to 30% too narrow, by our tests."], "values": {"largest_longitudinal_e_C_per_m2": 0.5, "largest_longitudinal_d_pC_per_N": 2.8, "largest_shear_d_pC_per_N": 5.8, "size_of_hydrostatic_d_pC_per_N": 0.9, "largest_longitudinal_g_mV_m_per_N": 26.8, "largest_thickness_coupling_k2_percent": 0.9, "largest_shear_thickness_coupling_k2_percent": 2.0, "largest_clamped_film_e31f_C_per_m2": 0.71, "largest_harvesting_figure_GPa": 3.9, "e_C_per_m2": {"e15": -0.42, "e24": -0.06, "e31": -0.59, "e32": -0.22, "e33": 0.31}, "d_pC_per_N": {"d15": -4.3, "d24": -0.8, "d31": -3.9, "d32": 0.7, "d33": 2.4}, "elastic_constants_GPa": {"C11": 238, "C12": 139, "C13": 105, "C22": 276, "C23": 57.7, "C33": 285, "C44": 73.7, "C55": 97.3, "C66": 108}}, "structure": {"cell": {"a": 14.376, "b": 5.403, "c": 5.227}, "sites": [["Ca", "8c", 0.1073, 0.0245, 0], ["Al", "4a", 0, 0, 0.4937], ["Al", "4b", 0.25, 0.5745, 0.043], ["O", "4b", 0.25, 0.6364, 0.3795], ["O", "8c", 0.0103, 0.7477, 0.2448], ["O", "8c", 0.1412, 0.0561, 0.4794]], "relaxed_in": "r²SCAN", "starting_structure": "a measured one from the Crystallography Open Database"}, "ground_state": {"method": "r²SCAN", "program": "dft", "energy_above_hull_meV_per_atom": 0, "magnetic_order": "none"}, "notes_on_the_results": {"notes": ["The longitudinal e is largest in size along (x, y, z) = (0.85, 0.00, 0.52), at −0.50 C/m². Of that, +0.08 comes from the electrons with the atoms held, and −0.58 from the atoms' shifts.", "A plate's most nearly longitudinal thickness vibration has a coupling k² of up to 0.9%, with the plate's normal along (x, y, z) = (0.88, 0.00, 0.47). Along it, the static permittivity with the cell held is 11.4, and the stiffness against stretching is 261 GPa. A shear thickness vibration's k² is up to 2.0%, with the normal along (x, y, z) = (0.54, 0.00, 0.84).", "In a film that its substrate holds in the plane, the transverse coefficient e₃₁,f, which is the charge on its faces for a stretch in the plane, is up to 0.71 C/m² in size, with the film's normal along c. The harvesting figure e₃₁,f²/ε is up to 3.9 GPa, with the normal along c, where the film's relative permittivity is 14.4.", "In size, the largest longitudinal d is 2.8 pC/N, along (x, y, z) = (0.86, 0.00, 0.51). The largest voltage coefficient g of a plate with electrodes on its faces, which is d over the free crystal's permittivity, both along its normal, is 26.8 mV m/N, along (x, y, z) = (0.88, 0.00, 0.48). The largest shear coefficient of any cut is 5.8 pC/N in size, with the field along (x, y, z) = (0.52, 0.00, 0.86), and the shear in a plane that contains the field. The hydrostatic coefficient, which is the polarisation that an equal pressure on all sides gives, is 0.9 pC/N in size. For a field along the polar axis, in whichever sense gives the larger result, the least of the three principal strain coefficients is −2.4 pC/N."]}, "run_times": {"this_property": ["r²SCAN DFPT Γ-point phonons, permittivity and Born charges with their ground state (18 atoms, 72 k-points, 288-point k-mesh for the field's response in a reduced basis): 12 min on 16 vCPUs (Intel Xeon).", "r²SCAN single point with Berry-phase polarisation, 7 runs (18 atoms, 5×5×5 k-mesh): 33 to 47 s each on 4 vCPUs (AMD EPYC), summing to 5.1 min.", "Together these used 3.5 vCPU-hours."]}}